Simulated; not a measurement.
{"formula": "ScPSe4", "space_group": "C2/m", "property": "relaxed structure and formation energy", "method": {"name": "r²SCAN+rVV10", "program": "dft", "known_error": "On layered crystals in our tests, it missed measured formation enthalpies by 0.08 eV per atom and volumes by 1.9% on average. Its competing phases and elements may have used any of our builds. Put on one zero, their energies agreed within 0.13 meV per atom in nine of ten, but about one magnetic run in fifty ended in another state."}, "notes": ["A learned potential took the relaxation's first steps, and DFT finished it. No distortion of lower symmetry was looked for, except any that an order of spins or orbitals brings, so the crystal may be unstable against one.", "The hull is built from a list of measured and predicted phases of these elements, in the same method. Most of those were relaxed by a learned potential and then loosely by DFT, which in a few left the potential's cell as it was.", "In our tests the cohesive energies of 22 transition metals missed by 0.4 eV per atom on average, and a compound carries its elements' errors in proportion.", "A label such as Se1 counts that element's sites, in the structure's order.", "The formation energy is relative to hcp Sc (ferromagnetic in r²SCAN+rVV10, unlike the real metal; the moments lower that metal by about 40 meV per Sc atom), black P (measured enthalpies usually start from red P or else from white P, which lies higher) and trigonal Se."], "caution": "Some of these results are doubtful; see the notes after them.", "structure": {"cell": {"a": 11.754, "b": 7.956, "c": 6.62, "beta": 91.26}, "sites": [["Sc", "4g", 0, 0.2467, 0], ["P", "4i", 0.1996, 0, 0.8262], ["Se", "4i", 0.1424, 0, 0.1448], ["Se", "4i", 0.3922, 0, 0.785], ["Se", "8j", 0.1308, 0.2254, 0.6799]], "relaxed_in": "r²SCAN+rVV10", "before_relaxation": {"source": "a calculated one from the Open Quantum Materials Database", "space_group": "C2/m", "cell": {"a": 11.765, "b": 8.027, "c": 7.197, "beta": 90.88}, "sites": [["Sc", "4g", 0, 0.2472, 0], ["P", "4i", 0.1997, 0, 0.8335], ["Se", "4i", 0.143, 0, 0.13], ["Se", "4i", 0.3945, 0, 0.7964], ["Se", "8j", 0.1292, 0.2251, 0.699]]}}, "values": {"formation_energy_eV_per_atom": -0.86, "energy_above_hull_meV_per_atom": 0, "cohesive_energy_eV_per_atom": 3.95, "band_gap_eV": 0.98, "gap_is_direct": false, "least_direct_gap_eV": 1.07, "density_g_per_cm3": 4.2, "volume_Å3_per_atom": 25.79, "magnetic_order": "none", "dimensions_of_bonding": 2, "is_polar": false, "nearest_neighbours_Å": {"P–Se": 2.18, "Sc–Se": 2.65}, "neighbours": {"Sc": "6 Se (2 at 2.65, 2 at 2.74 and 2 at 2.76 Å) [ScSe₆ octahedron, angles 83 to 101°]", "P": "4 Se (2 at 2.18, 1 at 2.23 and 1 at 2.29 Å)", "Se1": "1 P at 2.23 Å and 2 Sc at 2.74 Å", "Se2": "1 P at 2.29 Å and 2 Sc at 2.76 Å", "Se3": "1 P at 2.18 Å and 1 Sc at 2.65 Å (P–Se–Sc 85°)"}, "shortest_distances_of_other_pairs_Å": {"Sc–Sc": 3.92}, "lowest_mixture_of_other_formulas": [{"formula": "Sc2Se3", "space_group": "Fddd", "share_of_atoms": 0.417, "formation_energy_eV_per_atom": -1.976, "structure_is_from": "the Materials Project"}, {"formula": "P2Se7", "space_group": "P-1", "share_of_atoms": 0.375, "formation_energy_eV_per_atom": -0.041, "structure_is_by_analogy": true}, {"formula": "P2Se3", "space_group": "P2_1/c", "share_of_atoms": 0.208, "formation_energy_eV_per_atom": -0.069, "structure_is_by_analogy": true}], "energy_above_that_mixture_meV_per_atom": -7}, "notes_on_the_results": {"notes": ["Through its 6 Se, Sc shares edges with 2 Sc and 2 P, and corners with 2 P. Through its 4 Se, P shares edges with 2 Sc, and corners with 2 Sc.", "The strongest bonds, judged by their lengths, form layers, and the shortest contact between those is Se–Se at 3.74 Å.", "Another structure of this formula, one built by analogy with a form of ScPS₄, in space group P-1, lies 2 meV per atom below the crystal, which counts as a tie, and its volume is about 2% smaller.", "No moments survive from a start with parallel spins.", "The band gap is indirect, from Γ to the zone-boundary point k = (0, 0, 0.5). The least direct gap lies at a point near k = (0, 0, 0.27). Here k is in the reciprocal axes of the conventional cell.", "At its size, the gap in r²SCAN+rVV10 is typically 20 to 40% too narrow, by our tests, and can be under half the real one."]}, "run_times": {"relaxation_and_ground_state": ["The learned potential PET-MAD, first guess at the structure, which DFT may not use (12 atoms): 10 s on 4 vCPUs (AMD EPYC).", "r²SCAN+rVV10 single point (12 atoms, 30 k-points, spin-polarised): 17 s on 4 vCPUs (AMD EPYC).", "r²SCAN+rVV10 relaxation, 2 runs (12 atoms): 12 s (144 k-points, 2 steps) and 13 s (30 k-points, 8 steps) on 16 vCPUs (AMD EPYC).", "r²SCAN+rVV10 single point with band energies, 2 runs (12 atoms, 30 k-points): 8 s (bands at 32 k-points) and 13 s (bands at 76 k-points) on 16 vCPUs (AMD EPYC).", "Together these used 14 vCPU-minutes."]}}